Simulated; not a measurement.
{"formula": "Ta4Ru5Al", "space_group": "P4/mmm", "property": "orbital make-up of the electronic states", "method": {"name": "r²SCAN, with Löwdin's projections of the states", "program": "our DFT code", "known_error": "In our tests on 61 crystals, our DFT code and VASP agreed within 0.05 eV on a centre and 1 point on a share nine times in ten, but another choice of orbitals often changes a share by 10 to 60% of itself, and typically moves a centre by 0.1 eV, or by 0.3 for an early metal's d and 0.7 for a metal's p."}, "notes": ["Our DFT code projects the states on free atoms' orbitals, made orthogonal by Löwdin's method, and our own script averages over energy, so counts and shares are approximate.", "A shell's centre is the mean energy of the middle 80% of its filled states, over all its element's atoms, and its marks are the means around their 10% and 90% points. Its count includes its share of the bonds, so a formally empty shell has one too.", "Energies are from the Fermi level, and states are counted down to −12 eV, or −17 for Ta 5d and Al 3p. A shell may have gaps between its marks, so its centre is a mean and needn't be a level. Weight in a distant band can pull a mark far out, and the centre too.", "Densities of states are of both spins, and are converged to about 5%, except beside narrow peaks and in dips. Those at the Fermi level are averaged over about 0.1 eV, so beside a steep edge they take in its tail.", "The rest of the states lies in shells that aren't named, such as most elements' outer s, or in no orbital, as between the atoms. Most metals' empty p shells aren't projected on, so their neighbours' counts and shares take in part of that weight.", "These states are calculated without spin–orbit coupling, which would split Ta 5d."], "caution": "The crystal's structure or ground state is in some doubt; see the notes after the results.", "values": {"filled_shells": {"Ta 5d": {"electrons_per_atom": 3.7, "centre_eV": -3.6, "lower_mark_eV": -5.6, "upper_mark_eV": -0.9}, "Ru 4d": {"electrons_per_atom": 7.3, "centre_eV": -3.43, "lower_mark_eV": -5.5, "upper_mark_eV": -1.6}, "Al 3p": {"electrons_per_atom": 2.2, "centre_eV": -4.21, "lower_mark_eV": -7.4, "upper_mark_eV": -1.4}}, "states_at_the_fermi_level_per_eV_per_atom": 0.61, "mean_states_per_eV_per_atom_in_ranges_from_the_fermi_level": {"−1.5 to 0 eV": 0.38, "−0.3 to 0 eV": 0.55, "0 to 0.3 eV": 0.71, "0 to 1.5 eV": 1.05}, "shares_at_the_fermi_level_percent": {"Ta 5d": 48, "Ru 4d": 44, "Al 3p": 1, "the rest": 8}, "states_at_the_fermi_level_per_eV_per_atom_of_its_element": {"Ta 5d": 0.72, "Ru 4d": 0.53, "Al 3p": 0.084}}, "structure": {"cell": {"a": 3.072, "c": 16.182}, "sites": [["Ta", "2g", 0, 0, 0.1046], ["Ta", "2g", 0, 0, 0.3108], ["Ru", "1c", 0.5, 0.5, 0], ["Ru", "2h", 0.5, 0.5, 0.2126], ["Ru", "2h", 0.5, 0.5, 0.4069], ["Al", "1b", 0, 0, 0.5]], "relaxed_in": "r²SCAN", "starting_structure": "a calculated one from the Alexandria database"}, "ground_state": {"method": "r²SCAN", "program": "our DFT code", "energy_above_hull_meV_per_atom": 86, "magnetic_order": "ferromagnetic", "kind_of_order_is_decided_in_this_method": false}, "notes_on_the_results": {"notes": ["Within 1.5 eV of the Fermi level the density of states, per eV and atom and averaged over about 0.1 eV, is highest (1.27) at the upper end of that range. Within 1.5 eV of the Fermi level it is lowest (0.22) at −0.80 eV.", "The remaining notes are on the crystal's structure and ground state.", "The magnetic order is undecided, since the lowest states are too close to rank with confidence. DFT often gives a metal weak moments that the real one lacks, so this one's may not be real."]}, "run_times": {"this_property": ["Our DFT code, r²SCAN single point with density of states (10 atoms, 432 k-points, 1,764-point k-mesh for the density of states, spin-polarised): 64 s on 16 vCPUs (Intel Xeon)."]}}